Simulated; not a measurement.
{"film": "hydrogenated amorphous silicon carbonitride (SiCN:H) with 21% H", "gas": "H₂O", "bond": "Si–N", "reaction": "Si–N + H₂O → Si–OH + H–N", "method": "Plane-wave PAW DFT in VASP 6.6.1, at Γ, in fixed periodic cells with one molecule and no spin. The learned potential PET-MAD, with D3(BJ), proposed paths from each bond's roomiest sides, chose the bonds that DFT repeats, and chose the optimiser's steps. r²SCAN+rVV10 converged every minimum and saddle on its own forces at 400 eV, and relaxed down both sides of each saddle. Vibrations, and the energies that an outcome or a doubt quotes, are also at those settings. The other energies are single points at those structures, at 600 eV and with harder PAW datasets for most non-metals, in r²SCAN+rVV10, r²SCAN, rev-vdW-DF2 and PBE0-D3(BJ), of which the last three may prefer other structures. The top and the products were also tried as a triplet and with opposed spins, in r²SCAN+rVV10.", "cells": "The film is modelled by 5 periodic cells, with no surface, which were chosen from 12 for a low energy and a wide gap. Each was built from chosen groups, with no dangling bond, by Wooten, Winer and Weaire's bond switching on our own rough springs, at a chosen 2.35 g/cm³, so its chemistry is assumed, and a deposited film has more defects. The learned potential PET-MAD-S 1.6 then relaxed each, with or without a brief anneal, and kept whichever of 60 or more local disturbances lowered it, and r²SCAN+rVV10 relaxed it to zero stress. Relaxing them broke a few bonds in four of the five, so their gaps and their easiest reactions may be those of defects. This record uses 3 of them, with their atoms relaxed again in VASP.", "atoms_in_a_cell": {"Si": 46, "N": 32, "C": 26, "H": 28}, "check_against_measurements": "These reactions missed our check against the literature, which is thin, and covers only H₂O and H₂ at Si–O, Ge–O, Si–Si and Si–N. With zero-point energies, r²SCAN+rVV10's lowest energies of reaction were 0.5 to 1.6 eV under four measured enthalpies, in silica, a sodium silicate and amorphous silicon, with one sign right. That mean error of 1.1 eV, or 530% of their size, misses both our first mark of 35% and the looser 0.3 eV that replaced it. Looking afterwards, we found each measured value between our lowest and typical ones, so these quickly made cells' most strained bonds are probably weaker than those that such measurements see. Only two of three measured orders were right, as H₂ came out harder to free from silicon than from its nitride. Two barriers met their mark of 25% on average, which says little: H₂'s release from silicon was 36% too high, and SiO₂'s typical barrier for H₂O matched a value that a model only extrapolates from the growth of cracks.", "known_errors": "In 14 such reactions of small molecules, all four functionals put the top too low against CCSD(T), by 0.16 to 0.23 eV on average (12 to 18%). So their agreement doesn't bound the error, and a rate may be 10³ to 10⁴ times too high at 25 °C, though tunnelling would raise the true one. Their energies of reaction were 0.03 to 0.05 eV off (4 to 8%). At 26 bonds in films, none of them a sulphide or selenide, our second DFT code agreed in r²SCAN+rVV10 to about 0.01 eV (1 to 2%). So did a 2×2×2 mesh, but for In₂O₃ and silicon's Si–Si, where it was 0.05 to 0.08 eV higher (3 to 13%). The search can miss the molecule's lowest pose near a bond, which leaves a barrier too low. The rest is by the learned potential. In a cell twice as wide, tops moved by 0.05 eV on average (3%) and products by 0.08 eV (13%), mostly down. The choice of random bonds leaves a typical value unsure by about 0.2 eV (11% of a top, and 27% of an energy of reaction), and a lowest value depends on these cells' few most strained bonds. In eight cases of silicon's compounds with no metal, a search with twice the effort moved no lowest or median top or energy of reaction by over 0.07 eV (7% of their mean size).", "definitions": "The molecule H–Y splits across one of the film's bonds M–X, to give M–Y and X–H. Here M is Si, X is N, and Y is the molecule's O. Energies over the free gas include the strain of making room in a cell of fixed volume, which a surface would spare, and which can outweigh the bonds' own energies in a dense film or for a large molecule. The molecule reacts alone, inside the film. A second molecule, a surface, a charge or a radical can lower the barrier greatly. Other reactions, as where H goes to an atom that isn't bonded to M, weren't searched, and may be easier or end lower. These products too may lie lower once they have moved further apart. The top is the path's highest saddle, and the barrier counts from the lowest minimum found before it, which is usually the intact molecule near the bond or bound to M. Its way through the film to that minimum isn't included, and may be the slower step. The potential also proposed other forms of the molecule and of the products near the path's two ends, and the ways between those and the path weren't followed. The energy of reaction is that of the products' lowest form found. Where the film relaxed lower once the gas was taken away, energies count from that. Rates are for one bond, by harmonic transition-state theory, with no tunnelling or back reaction. Only the molecule, M, X and X's own H vibrate, none more softly than 60 cm⁻¹. A prefactor goes with the barrier as given, and so holds the zero-point term. The rate at 1 bar is the rate once there times the chance that a molecule is there, in equilibrium with an ideal gas, and free energies have each gas at 1 bar. The film needn't last at these temperatures.", "search": "The cells have 270 such bonds. The potential searched 24 at random, and 24 more whose tops or products were their cell's lowest in a quicker look at the rest. At the random ones it found a saddle at 15, products that didn't last at 5 and other bonds reacting too or instead at 4. Those counts aren't DFT's.", "summary_eV": {"the lowest top over the free gas": {"r²SCAN+rVV10": -0.02, "r²SCAN": 0.21, "rev-vdW-DF2": 0.15, "PBE0-D3(BJ)": 0.0}, "the barrier at the bond with the lowest top": {"r²SCAN+rVV10": 0.45, "r²SCAN": 0.45, "rev-vdW-DF2": 0.54, "PBE0-D3(BJ)": 0.44}, "the lowest energy of reaction": {"r²SCAN+rVV10": -1.79, "r²SCAN": -1.57, "rev-vdW-DF2": -1.59, "PBE0-D3(BJ)": -1.73}, "a typical top over the free gas": {"r²SCAN+rVV10": 1.59, "r²SCAN": 1.83, "rev-vdW-DF2": 1.61, "PBE0-D3(BJ)": 1.59, "note": "It's over 3 bonds. The potential found a path of this reaction's own at only 15 of 24 random bonds. M and X stay bonded at 1 of them. A doubt at one of them: The path's own end is only 0.09 eV under its top, so the way on to the products' lowest form may pass higher."}, "a typical barrier": {"r²SCAN+rVV10": 1.79, "r²SCAN": 1.81, "rev-vdW-DF2": 1.69, "PBE0-D3(BJ)": 1.8, "note": "It's over 3 bonds. The potential found a path of this reaction's own at only 15 of 24 random bonds. M and X stay bonded at 1 of them. A doubt at one of them: The path's own end is only 0.09 eV under its top, so the way on to the products' lowest form may pass higher."}, "a typical energy of reaction": {"r²SCAN+rVV10": 0.95, "r²SCAN": 1.18, "rev-vdW-DF2": 1.09, "PBE0-D3(BJ)": 0.89, "note": "It's over 3 bonds. The potential found a path of this reaction's own at only 15 of 24 random bonds. M and X stay bonded at 1 of them."}}, "methods_agree_on": {"the sign of the lowest energy of reaction": true, "the sign of a typical energy of reaction": true, "the order of the bonds' tops": true, "the order of their energies of reaction": true}, "bonds": [{"cell": 1, "atoms_M_and_X": [4, 48], "chosen_for": "being typical", "outcome": "The path has one saddle. The products' lowest form is 0.85 eV under the path's own end. M and X stay bonded in the products.", "over_the_free_gas_and_the_bare_film_eV": {"before the top": {"r²SCAN+rVV10": -0.58, "r²SCAN": -0.34, "rev-vdW-DF2": -0.48, "PBE0-D3(BJ)": -0.55}, "top": {"r²SCAN+rVV10": 1.41, "r²SCAN": 1.66, "rev-vdW-DF2": 1.43, "PBE0-D3(BJ)": 1.41}, "products": {"r²SCAN+rVV10": 0.44, "r²SCAN": 0.7, "rev-vdW-DF2": 0.51, "PBE0-D3(BJ)": 0.43}}, "barrier_eV": {"r²SCAN+rVV10": 1.99, "r²SCAN": 2.0, "rev-vdW-DF2": 1.9, "PBE0-D3(BJ)": 1.96}, "r²SCAN+rVV10": {"zero-point_energies_to_add_eV": {"before the top": 0.1, "top": 0.0, "products": 0.14}, "top's_imaginary_wavenumber_with_the_rest_of_the_film_held_per_cm": 777, "bare_film": {"M's_neighbours_Å": "N 1.76, N 1.77, N 1.79, C 1.85", "X's_neighbours_Å": "Si 1.73, Si 1.79, Si 1.80", "angles_at_X_from_M_degrees": [116, 120], "distances_Å": {"M–X": 1.79}, "Bader_charges": {"M": 3.01, "X": -2.29}, "gap_at_Γ_eV": {"r²SCAN+rVV10": 3.15, "PBE0-D3(BJ)": 4.64}}, "before the top": {"distances_Å": {"M–X": 1.79, "M–Y": 3.7, "Y–H": 0.99, "X–H": 4.06}, "Bader_charges": {"M": 3.02, "X": -2.29, "Y": -1.27, "H": 0.63}, "Y's_neighbours_Å": "H 0.97, H 0.99", "gap_at_Γ_eV": {"r²SCAN+rVV10": 3.15, "PBE0-D3(BJ)": 4.64}}, "top": {"distances_Å": {"M–X": 2.05, "M–Y": 1.88, "Y–H": 1.21, "X–H": 1.25}, "Bader_charges": {"M": 2.99, "X": -2.16, "Y": -1.41, "H": 0.56}, "gap_at_Γ_eV": {"r²SCAN+rVV10": 3.21, "PBE0-D3(BJ)": 4.69}}, "products": {"distances_Å": {"M–X": 2.06, "M–Y": 1.72, "Y–H": 3.27, "X–H": 1.06}, "Bader_charges": {"M": 3.02, "X": -2.04, "Y": -1.42, "H": 0.46}, "Y's_neighbours_Å": "H 0.97, Si 1.72", "gap_at_Γ_eV": {"r²SCAN+rVV10": 3.19, "PBE0-D3(BJ)": 4.68}}, "atoms_about_M_at_the_top_Å": "Si(M) 0.00 0.00 0.00; N 0.55 1.70 -0.23; N -1.50 -0.76 -0.66; O(Y) 0.70 -0.82 -1.54; C -0.71 0.31 1.77; N(X) 1.89 -0.69 0.38; H(H) 1.69 -0.81 -0.85; H -1.22 -1.40 -1.40; H 0.52 -0.33 -2.37; H -0.97 2.57 0.50; Si 1.30 1.99 -1.72; Si -0.71 -1.41 2.49; C 0.22 -2.72 1.44; Si 1.94 -2.41 0.64; Si 3.20 0.52 0.24; N 0.37 1.37 -3.06; N 2.89 1.24 -1.31; N 2.95 1.69 1.45; H 1.20 -3.35 -1.42; N 2.08 -3.28 -0.90; H 3.65 -1.47 -0.84; N 2.88 -0.28 -3.49; Si 3.91 0.30 -2.31; N 3.60 -2.65 1.27; C 4.31 -1.62 -1.70", "rates": {"25 °C": {"log10_prefactor_per_s": 14.1, "log10_rate_once_there_per_s": -19.6, "log10_rate_at_1_bar_per_s": -19.6, "its_range_over_the_methods": [-23.1, -19.2], "free_energy_of_reaction_eV": 1.05}, "400 °C": {"log10_prefactor_per_s": 13.1, "log10_rate_once_there_per_s": -1.8, "log10_rate_at_1_bar_per_s": -5.9, "its_range_over_the_methods": [-7.8, -5.9], "free_energy_of_reaction_eV": 1.71}, "900 °C": {"log10_prefactor_per_s": 12.7, "log10_rate_once_there_per_s": 4.2, "log10_rate_at_1_bar_per_s": -1.3, "its_range_over_the_methods": [-2.4, -1.3], "free_energy_of_reaction_eV": 2.55}}}, "doubts": ["Some of these results are doubtful; see the notes after them."], "notes_on_the_results": {"doubts": ["The path's own end is only 0.09 eV under its top, so the way on to the products' lowest form may pass higher."]}}, {"cell": 1, "atoms_M_and_X": [42, 49], "chosen_for": "being typical", "outcome": "The path has 2 saddles. The barrier counts from another minimum of the molecule's, which lies 0.83 eV under the path's start. With the rest of the film held, the reacting atoms have no unstable vibration at the top, so their softest stands in for it, and any rate is rougher.", "over_the_free_gas_and_the_bare_film_eV": {"before the top": {"r²SCAN+rVV10": -0.38, "r²SCAN": -0.18, "rev-vdW-DF2": -0.24, "PBE0-D3(BJ)": -0.39}, "top": {"r²SCAN+rVV10": 1.54, "r²SCAN": 1.76, "rev-vdW-DF2": 1.61, "PBE0-D3(BJ)": 1.54}, "products": {"r²SCAN+rVV10": 0.98, "r²SCAN": 1.2, "rev-vdW-DF2": 1.24, "PBE0-D3(BJ)": 0.92}}, "barrier_eV": {"r²SCAN+rVV10": 1.92, "r²SCAN": 1.94, "rev-vdW-DF2": 1.84, "PBE0-D3(BJ)": 1.93}, "r²SCAN+rVV10": {"zero-point_energies_to_add_eV": {"before the top": 0.11, "top": 0.11, "products": 0.16}, "each_step's_start,_saddle_and_end_over_the_path's_start,_at_the_search's_settings,_eV": [[0.0, 0.62, 0.53], [0.54, 1.08, 0.54]], "bare_film": {"M's_neighbours_Å": "N 1.72, N 1.77, C 1.80, N 1.81", "X's_neighbours_Å": "Si 1.76, Si 1.77, Si 1.81", "angles_at_X_from_M_degrees": [113, 121], "distances_Å": {"M–X": 1.81}, "Bader_charges": {"M": 3.02, "X": -2.28}, "gap_at_Γ_eV": {"r²SCAN+rVV10": 3.15, "PBE0-D3(BJ)": 4.64}}, "before the top": {"distances_Å": {"M–X": 1.8, "M–Y": 4.96, "Y–H": 0.99, "X–H": 3.61}, "Bader_charges": {"M": 3.02, "X": -2.28, "Y": -1.29, "H": 0.6}, "Y's_neighbours_Å": "H 0.98, H 0.99", "other_bonds_changed": {"made": {"Si–N": 1}}, "gap_at_Γ_eV": {"r²SCAN+rVV10": 3.23, "PBE0-D3(BJ)": 4.71}}, "top": {"distances_Å": {"M–X": 2.06, "M–Y": 2.35, "Y–H": 1.86, "X–H": 1.04}, "Bader_charges": {"M": 2.94, "X": -2.01, "Y": -1.39, "H": 0.49}, "other_bonds_changed": {"made": {"Si–O(Y)": 1, "Si–N": 1}}, "gap_at_Γ_eV": {"r²SCAN+rVV10": 3.16, "PBE0-D3(BJ)": 4.64}}, "products": {"distances_Å": {"M–X": 2.67, "M–Y": 1.71, "Y–H": 1.98, "X–H": 1.02}, "Bader_charges": {"M": 3.05, "X": -1.95, "Y": -1.44, "H": 0.44}, "Y's_neighbours_Å": "H 0.97, Si 1.71", "other_bonds_changed": {"made": {"Si–N": 1}}, "gap_at_Γ_eV": {"r²SCAN+rVV10": 3.16, "PBE0-D3(BJ)": 4.61}}, "atoms_about_M_at_the_top_Å": "Si(M) 0.00 0.00 0.00; N -0.41 -1.14 -1.24; N -1.46 0.11 0.96; C 0.24 1.63 -0.78; N(X) 1.89 -0.79 0.25; O(Y) 0.54 -0.32 2.27; H(H) 1.66 -1.28 1.13; Si -0.49 -2.60 -0.32; N -0.55 -2.34 1.44; Si -1.21 -0.92 2.36; Si -2.28 1.59 0.91; H 0.75 0.45 2.81; Si 0.55 2.86 0.60; Si 2.91 0.59 0.96; C 1.95 2.13 1.62; Si 2.45 -2.19 -0.77; N 2.98 1.49 -0.79; C 1.09 -3.47 -0.52; H 1.67 2.01 2.68; H 3.05 -0.04 2.35; C -1.04 -0.50 4.30; H -0.03 -0.15 4.58; H 3.72 -1.91 2.33; N 3.99 -2.64 1.65", "rates": {"25 °C": {"log10_prefactor_per_s": 12.5, "log10_rate_once_there_per_s": -19.9, "log10_rate_at_1_bar_per_s": -22.8, "its_range_over_the_methods": [-26.6, -22.8], "free_energy_of_reaction_eV": 1.6}, "400 °C": {"log10_prefactor_per_s": 12.5, "log10_rate_once_there_per_s": -1.8, "log10_rate_at_1_bar_per_s": -7.7, "its_range_over_the_methods": [-9.4, -7.7], "free_energy_of_reaction_eV": 2.26}, "900 °C": {"log10_prefactor_per_s": 12.6, "log10_rate_once_there_per_s": 4.3, "log10_rate_at_1_bar_per_s": -2.4, "its_range_over_the_methods": [-3.4, -2.4], "free_energy_of_reaction_eV": 3.09}}}}, {"cell": 2, "atoms_M_and_X": [11, 72], "chosen_for": "a low top", "no_result": "r²SCAN+rVV10 gave no result here. Other bonds reacted."}, {"cell": 2, "atoms_M_and_X": [15, 71], "chosen_for": "being typical", "outcome": "The path has one saddle. The barrier counts from another minimum of the molecule's, which lies 0.09 eV under the path's start. The molecule rests on another atom than M, and the barrier includes its move from there, where it may split more easily.", "over_the_free_gas_and_the_bare_film_eV": {"before the top": {"r²SCAN+rVV10": 0.35, "r²SCAN": 0.59, "rev-vdW-DF2": 0.46, "PBE0-D3(BJ)": 0.3}, "top": {"r²SCAN+rVV10": 1.82, "r²SCAN": 2.07, "rev-vdW-DF2": 1.8, "PBE0-D3(BJ)": 1.82}, "products": {"r²SCAN+rVV10": 1.41, "r²SCAN": 1.63, "rev-vdW-DF2": 1.52, "PBE0-D3(BJ)": 1.33}}, "barrier_eV": {"r²SCAN+rVV10": 1.47, "r²SCAN": 1.48, "rev-vdW-DF2": 1.33, "PBE0-D3(BJ)": 1.52}, "r²SCAN+rVV10": {"zero-point_energies_to_add_eV": {"before the top": 0.12, "top": 0.01, "products": 0.12}, "top's_imaginary_wavenumber_with_the_rest_of_the_film_held_per_cm": 390, "bare_film": {"M's_neighbours_Å": "N 1.77, N 1.78, N 1.79, N 1.88", "X's_neighbours_Å": "Si 1.74, Si 1.78, Si 1.79", "angles_at_X_from_M_degrees": [115, 124], "distances_Å": {"M–X": 1.79}, "Bader_charges": {"M": 3.02, "X": -2.3}, "gap_at_Γ_eV": {"r²SCAN+rVV10": 3.06, "PBE0-D3(BJ)": 4.65}}, "before the top": {"distances_Å": {"M–X": 1.85, "M–Y": 3.01, "Y–H": 1.02, "X–H": 2.8}, "Bader_charges": {"M": 3.01, "X": -2.28, "Y": -1.37, "H": 0.63}, "Y's_neighbours_Å": "H 0.99, H 1.02, Si 1.95", "other_bonds_changed": {"made": {"Si–O(Y)": 1}}, "gap_at_Γ_eV": {"r²SCAN+rVV10": 3.18, "PBE0-D3(BJ)": 4.77}}, "top": {"distances_Å": {"M–X": 2.08, "M–Y": 1.9, "Y–H": 1.21, "X–H": 1.22}, "Bader_charges": {"M": 2.99, "X": -2.16, "Y": -1.38, "H": 0.55}, "gap_at_Γ_eV": {"r²SCAN+rVV10": 3.02, "PBE0-D3(BJ)": 4.63}}, "products": {"distances_Å": {"M–X": 2.8, "M–Y": 1.72, "Y–H": 1.41, "X–H": 1.06}, "Bader_charges": {"M": 3.03, "X": -2.11, "Y": -1.46, "H": 0.54}, "Y's_neighbours_Å": "H 1.01, Si 1.72", "gap_at_Γ_eV": {"r²SCAN+rVV10": 2.92, "PBE0-D3(BJ)": 4.53}}, "atoms_about_M_at_the_top_Å": "Si(M) 0.00 0.00 0.00; N 1.58 0.80 0.32; N 0.25 -1.74 -0.58; O(Y) -1.36 1.29 0.31; N -0.98 -0.82 1.48; H(H) -1.11 1.52 -0.85; N(X) -0.27 1.19 -1.68; H -2.11 -0.92 -0.86; H -2.27 1.02 0.52; H 1.10 -0.50 -2.29; Si -0.76 -2.58 0.65; Si 1.61 1.29 2.00; Si -1.41 0.44 -2.76; C -2.61 -0.40 -1.68; N 0.27 2.30 2.21; Si 0.50 2.78 -1.72; Si -2.86 -1.02 1.48; H -2.26 2.48 2.15; C -0.20 3.96 -0.38; N -0.73 -0.65 -3.88; Si -0.38 3.75 1.53; H -2.73 2.97 -0.54; N -4.07 0.11 0.68; H -1.28 3.98 -0.60; C 0.64 3.28 -3.57", "rates": {"25 °C": {"log10_prefactor_per_s": 14.7, "log10_rate_once_there_per_s": -10.2, "log10_rate_at_1_bar_per_s": -25.9, "its_range_over_the_methods": [-30.2, -25.5], "free_energy_of_reaction_eV": 1.99}, "400 °C": {"log10_prefactor_per_s": 13.9, "log10_rate_once_there_per_s": 2.9, "log10_rate_at_1_bar_per_s": -9.0, "its_range_over_the_methods": [-10.9, -8.8], "free_energy_of_reaction_eV": 2.65}, "900 °C": {"log10_prefactor_per_s": 13.7, "log10_rate_once_there_per_s": 7.4, "log10_rate_at_1_bar_per_s": -3.1, "its_range_over_the_methods": [-4.2, -3.0], "free_energy_of_reaction_eV": 3.52}}}}, {"cell": 2, "atoms_M_and_X": [26, 62], "chosen_for": "a low top", "outcome": "The path has one saddle. The barrier counts from another minimum of the molecule's, which lies 0.21 eV under the path's start.", "over_the_free_gas_and_the_bare_film_eV": {"before the top": {"r²SCAN+rVV10": -0.47, "r²SCAN": -0.24, "rev-vdW-DF2": -0.38, "PBE0-D3(BJ)": -0.44}, "top": {"r²SCAN+rVV10": -0.02, "r²SCAN": 0.21, "rev-vdW-DF2": 0.15, "PBE0-D3(BJ)": 0.0}, "products": {"r²SCAN+rVV10": -1.74, "r²SCAN": -1.51, "rev-vdW-DF2": -1.5, "PBE0-D3(BJ)": -1.73}}, "barrier_eV": {"r²SCAN+rVV10": 0.45, "r²SCAN": 0.45, "rev-vdW-DF2": 0.54, "PBE0-D3(BJ)": 0.44}, "r²SCAN+rVV10": {"zero-point_energies_to_add_eV": {"before the top": 0.08, "top": 0.03, "products": 0.14}, "top's_imaginary_wavenumber_with_the_rest_of_the_film_held_per_cm": 411, "bare_film": {"M's_neighbours_Å": "N 1.84, C 1.89, C 1.89, C 1.95", "X's_neighbours_Å": "Si 1.81, Si 1.84, Si 1.85", "angles_at_X_from_M_degrees": [84, 132], "distances_Å": {"M–X": 1.84}, "Bader_charges": {"M": 2.76, "X": -2.22}, "gap_at_Γ_eV": {"r²SCAN+rVV10": 3.06, "PBE0-D3(BJ)": 4.65}}, "before the top": {"distances_Å": {"M–X": 1.84, "M–Y": 3.49, "Y–H": 0.98, "X–H": 3.07}, "Bader_charges": {"M": 2.76, "X": -2.21, "Y": -1.27, "H": 0.63}, "Y's_neighbours_Å": "H 0.97, H 0.98", "gap_at_Γ_eV": {"r²SCAN+rVV10": 3.07, "PBE0-D3(BJ)": 4.67}}, "top": {"distances_Å": {"M–X": 2.25, "M–Y": 1.83, "Y–H": 1.03, "X–H": 1.59}, "Bader_charges": {"M": 2.8, "X": -2.15, "Y": -1.43, "H": 0.65}, "gap_at_Γ_eV": {"r²SCAN+rVV10": 3.13, "PBE0-D3(BJ)": 4.71}}, "products": {"distances_Å": {"M–X": 3.07, "M–Y": 1.65, "Y–H": 2.09, "X–H": 1.01}, "Bader_charges": {"M": 2.89, "X": -1.95, "Y": -1.48, "H": 0.44}, "Y's_neighbours_Å": "H 0.99, Si 1.65", "gap_at_Γ_eV": {"r²SCAN+rVV10": 3.14, "PBE0-D3(BJ)": 4.72}}, "atoms_about_M_at_the_top_Å": "Si(M) 0.00 0.00 0.00; O(Y) -0.93 -0.55 -1.48; C 0.56 -1.44 1.08; C -1.48 0.84 0.82; C 1.19 1.52 0.49; H(H) -0.29 -0.07 -2.14; N(X) 1.27 0.08 -1.86; H 1.16 -0.95 1.85; H -1.93 -0.53 -1.47; Si -0.38 2.22 1.18; Si 2.38 0.83 -0.74; Si 1.94 -2.16 0.08; Si -0.93 -2.16 1.84; C 3.03 -0.67 0.11; N -1.49 -2.77 0.24; Si -2.92 1.21 -0.19; Si 1.85 -1.37 -2.66; N 1.83 -2.68 -1.56; C -3.57 -0.57 -0.57; H -0.81 1.91 -4.05; H 2.18 2.56 -3.18; N 3.56 -1.17 -2.75; H 0.13 -1.59 -4.45", "rates": {"25 °C": {"log10_prefactor_per_s": 12.7, "log10_rate_once_there_per_s": 5.0, "log10_rate_at_1_bar_per_s": 4.6, "its_range_over_the_methods": [1.0, 4.6], "free_energy_of_reaction_eV": -1.14}, "400 °C": {"log10_prefactor_per_s": 12.0, "log10_rate_once_there_per_s": 8.6, "log10_rate_at_1_bar_per_s": 4.6, "its_range_over_the_methods": [2.9, 4.6], "free_energy_of_reaction_eV": -0.49}, "900 °C": {"log10_prefactor_per_s": 11.7, "log10_rate_once_there_per_s": 9.7, "log10_rate_at_1_bar_per_s": 4.7, "its_range_over_the_methods": [3.8, 4.7], "free_energy_of_reaction_eV": 0.34}}}}, {"cell": 3, "atoms_M_and_X": [34, 71], "chosen_for": "a low top and low products", "outcome": "The path has 2 saddles. The products' lowest form is 0.12 eV under the path's own end.", "over_the_free_gas_and_the_bare_film_eV": {"before the top": {"r²SCAN+rVV10": -0.7, "r²SCAN": -0.49, "rev-vdW-DF2": -0.65, "PBE0-D3(BJ)": -0.65}, "top": {"r²SCAN+rVV10": 0.3, "r²SCAN": 0.51, "rev-vdW-DF2": 0.38, "PBE0-D3(BJ)": 0.27}, "products": {"r²SCAN+rVV10": -1.79, "r²SCAN": -1.57, "rev-vdW-DF2": -1.59, "PBE0-D3(BJ)": -1.73}}, "barrier_eV": {"r²SCAN+rVV10": 1.0, "r²SCAN": 1.0, "rev-vdW-DF2": 1.03, "PBE0-D3(BJ)": 0.92}, "r²SCAN+rVV10": {"zero-point_energies_to_add_eV": {"before the top": 0.08, "top": 0.1, "products": 0.11}, "top's_imaginary_wavenumber_with_the_rest_of_the_film_held_per_cm": 56, "each_step's_start,_saddle_and_end_over_the_path's_start,_at_the_search's_settings,_eV": [[0.0, 1.0, 0.41], [0.41, 0.66, -0.99]], "bare_film": {"M's_neighbours_Å": "H 1.49, N 1.71, N 1.74, N 1.79", "X's_neighbours_Å": "Si 1.71, Si 1.72, Si 1.79", "angles_at_X_from_M_degrees": [89, 120], "distances_Å": {"M–X": 1.79}, "Bader_charges": {"M": 2.97, "X": -2.31}, "gap_at_Γ_eV": {"r²SCAN+rVV10": 1.75, "PBE0-D3(BJ)": 3.19}}, "before the top": {"distances_Å": {"M–X": 1.79, "M–Y": 3.77, "Y–H": 0.97, "X–H": 3.36}, "Bader_charges": {"M": 2.97, "X": -2.31, "Y": -1.27, "H": 0.61}, "Y's_neighbours_Å": "H 0.97, H 0.97", "gap_at_Γ_eV": {"r²SCAN+rVV10": 1.77, "PBE0-D3(BJ)": 3.21}}, "top": {"distances_Å": {"M–X": 1.84, "M–Y": 2.8, "Y–H": 0.98, "X–H": 1.98}, "Bader_charges": {"M": 2.96, "X": -2.29, "Y": -1.3, "H": 0.61}, "gap_at_Γ_eV": {"r²SCAN+rVV10": 1.66, "PBE0-D3(BJ)": 3.07}}, "products": {"distances_Å": {"M–X": 3.55, "M–Y": 1.66, "Y–H": 4.0, "X–H": 1.03}, "Bader_charges": {"M": 3.04, "X": -2.0, "Y": -1.47, "H": 0.44}, "Y's_neighbours_Å": "H 0.97, Si 1.66", "gap_at_Γ_eV": {"r²SCAN+rVV10": 1.89, "PBE0-D3(BJ)": 3.3}}, "atoms_about_M_at_the_top_Å": "Si(M) 0.00 0.00 0.00; H -0.63 0.49 1.23; N -0.27 -1.68 -0.19; N 1.61 0.64 0.06; N(X) -0.78 0.21 -1.65; H(H) -2.18 0.97 -0.48; Si -0.90 -1.52 -1.75; H 0.21 -2.48 0.21; Si 2.61 -0.62 0.77; O(Y) -2.29 1.59 0.27; Si -0.07 1.08 -2.97; N 1.54 0.92 -2.63; H -3.26 1.61 0.40; N -2.61 -1.85 -1.90; C -0.66 2.84 -2.87; N -3.64 0.99 -2.24; Si -2.55 2.58 -2.58; H -2.46 3.56 1.61; N -4.83 2.24 -0.05; C -3.49 3.92 1.64; Si -4.17 3.81 -0.05", "rates": {"25 °C": {"log10_prefactor_per_s": 11.3, "log10_rate_once_there_per_s": -5.6, "log10_rate_at_1_bar_per_s": -5.6, "its_range_over_the_methods": [-6.1, -4.3], "free_energy_of_reaction_eV": -1.24}, "400 °C": {"log10_prefactor_per_s": 11.3, "log10_rate_once_there_per_s": 3.8, "log10_rate_at_1_bar_per_s": 1.9, "its_range_over_the_methods": [0.3, 2.1], "free_energy_of_reaction_eV": -0.63}, "900 °C": {"log10_prefactor_per_s": 11.3, "log10_rate_once_there_per_s": 7.0, "log10_rate_at_1_bar_per_s": 3.3, "its_range_over_the_methods": [2.3, 3.4], "free_energy_of_reaction_eV": 0.14}}}}], "run_times": ["r²SCAN+rVV10 relaxation of the film alone, in VASP, 3 runs (132 atoms): 229 to 285 s each on 16 vCPUs (AMD EPYC).", "a search for the reaction's paths with the learned potential PET-MAD and D3(BJ), 3 runs (135 atoms): 4,778 to 7,008 s each on 8 vCPUs (AMD EPYC).", "r²SCAN+rVV10 search for the saddle and its two sides, in VASP, with the learned potential PET-MAD choosing the steps, 6 runs (135 atoms): 2,229 to 4,261 s each on 16 vCPUs (AMD EPYC, Intel Xeon).", "r²SCAN+rVV10 relaxation of the products, in VASP, with the learned potential PET-MAD choosing the steps, 6 runs (135 atoms): 181 to 288 s each on 16 vCPUs (AMD EPYC).", "single points in r²SCAN+rVV10, then rev-vdW-DF2, then r²SCAN, then PBE0-D3(BJ), in VASP, 19 runs (3 to 135 atoms): 158 to 1,521 s each on 16 vCPUs (AMD EPYC, Intel Xeon).", "r²SCAN+rVV10 vibrations of the reacting atoms, by finite differences, in VASP, 20 runs (132 to 135 atoms): 500 to 2,021 s each on 16 vCPUs (AMD EPYC, Intel Xeon).", "r²SCAN+rVV10 single points with no spin, opposed spins and as a triplet, in VASP, 10 runs (135 atoms): 429 to 754 s each on 16 vCPUs (AMD EPYC, Intel Xeon).", "r²SCAN+rVV10 relaxation of the film once the gas is taken out, in VASP, with the learned potential PET-MAD choosing the steps, 5 runs (132 atoms): 191 to 552 s each on 16 vCPUs (AMD EPYC, Intel Xeon).", "r²SCAN+rVV10 relaxation and vibrations of the free gas, in VASP (3 atoms): 507 s on 16 vCPUs (Intel Xeon)."]}